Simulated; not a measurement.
{"formula": "Ba6Al4(B6O13)(B6O14)(BO3)2", "space_group": "P-1", "property": "relaxed structure and ground state", "method": {"name": "r²SCANh", "program": "dft", "in_general": "The crystal is relaxed with density functional theory in a plane-wave PAW code, using r²SCANh, a hybrid of r²SCAN with a tenth of exact exchange, with spin. DFT starts from a learned potential's guess (PET-MAD or PET-OMat) where that lies near the starting structure, and from the starting structure too where the guess goes far. A few collinear magnetic orders are tried wherever a moment survives, and the relaxation keeps the starting symmetry unless such an order lowers it. All this is at 0 K, for perfectly ordered crystals, without zero-point energy, spin–orbit coupling, a Hubbard U or long-range dispersion forces. Here r²SCAN relaxes each crystal first and searches its magnetic orders. r²SCANh then relaxes it again on a coarser k-mesh, and its energy is corrected to the usual mesh by the change that r²SCAN shows between the two. That leaves an error of about 2 meV per atom in an insulator, and up to 20 in a metal. Where both functionals give a crystal no moments and a gap of over 0.15 eV, and r²SCAN shows that the coarser mesh displaces its structure, that is corrected in the same way."}, "structure": {"cell": {"a": 7.012, "b": 13.905, "c": 14.727, "alpha": 86.65, "beta": 89, "gamma": 83.51}, "sites": [["Ba", "2i", 0.0436, 0.1457, 0.243], ["Ba", "2i", 0.0524, 0.6396, 0.2419], ["Ba", "2i", 0.2098, 0.9044, 0.4537], ["Ba", "2i", 0.2161, 0.4082, 0.4529], ["Ba", "2i", 0.4272, 0.8862, 0.1751], ["Ba", "2i", 0.4382, 0.3907, 0.1716], ["Al", "2i", 0.0503, 0.5922, 0.9662], ["Al", "2i", 0.0615, 0.1791, 0.9576], ["Al", "2i", 0.281, 0.6423, 0.627], ["Al", "2i", 0.2881, 0.1408, 0.6279], ["B", "2i", -0.0018, 0.6094, 0.7705], ["B", "2i", 0.0097, 0.1153, 0.7739], ["B", "2i", 0.1564, 0.6714, 0.4451], ["B", "2i", 0.1602, 0.1695, 0.447], ["B", "2i", 0.2302, 0.3668, 0.9334], ["B", "2i", 0.2542, 0.8619, 0.9246], ["B", "2i", 0.4138, 0.446, 0.6482], ["B", "2i", 0.4189, 0.1181, 0.0349], ["B", "2i", 0.4252, 0.6256, 0.0352], ["B", "2i", 0.4274, 0.9447, 0.6486], ["B", "2i", 0.4291, 0.7236, 0.3392], ["B", "2i", 0.4292, 0.2268, 0.339], ["B", "2i", 0.4744, 0.3733, 0.8033], ["B", "2i", 0.4973, 0.1266, 0.1994], ["O", "2i", 0.0459, 0.3659, 0.1408], ["O", "2i", 0.0472, 0.8444, 0.1431], ["O", "2i", 0.0703, 0.8563, 0.9472], ["O", "2i", 0.0702, 0.5942, 0.4249], ["O", "2i", 0.0789, 0.0921, 0.4226], ["O", "2i", 0.0799, 0.3032, 0.9642], ["O", "2i", 0.0938, 0.9487, 0.2613], ["O", "2i", 0.1088, 0.4494, 0.2709], ["O", "2i", 0.1174, 0.4607, 0.9503], ["O", "2i", 0.144, 0.6549, 0.7268], ["O", "2i", 0.1656, 0.1517, 0.7315], ["O", "2i", 0.1635, 0.1961, 0.5356], ["O", "2i", 0.1719, 0.7016, 0.5319], ["O", "2i", 0.2275, 0.7289, 0.3738], ["O", "2i", 0.234, 0.2307, 0.3799], ["O", "2i", 0.2872, 0.6253, 0.9727], ["O", "2i", 0.2946, 0.1176, 0.9663], ["O", "2i", 0.2917, 0.3508, 0.8413], ["O", "2i", 0.3101, 0.8588, 0.8357], ["O", "2i", 0.3427, 0.5227, 0.5931], ["O", "2i", 0.3518, 0.021, 0.5949], ["O", "2i", 0.3727, 0.1034, 0.1245], ["O", "2i", 0.3956, 0.5988, 0.1254], ["O", "2i", 0.3913, 0.8714, 0.9897], ["O", "2i", 0.3983, 0.3504, 0.9941], ["O", "2i", 0.4064, 0.2102, 0.2413], ["O", "2i", 0.4208, 0.7068, 0.2417], ["O", "2i", 0.4435, 0.854, 0.6164], ["O", "2i", 0.4509, 0.3571, 0.6124], ["O", "2i", 0.4466, 0.4588, 0.7379], ["O", "2i", 0.4863, 0.9581, 0.7354], ["O", "2i", 0.4953, 0.816, 0.3527], ["O", "2i", 0.4994, 0.6818, 0.6515]], "relaxed_in": "r²SCANh", "starting_structure": "a measured one from the Crystallography Open Database", "before_relaxation": {"space_group": "P-1", "cell": {"a": 7.007, "b": 13.88, "c": 14.702, "alpha": 86.48, "beta": 88.99, "gamma": 83.46}, "sites": [["Ba", "2i", 0.0414, 0.1458, 0.2423], ["Ba", "2i", 0.0496, 0.6409, 0.242], ["Ba", "2i", 0.2122, 0.9055, 0.4539], ["Ba", "2i", 0.2159, 0.408, 0.4531], ["Ba", "2i", 0.428, 0.8879, 0.175], ["Ba", "2i", 0.4365, 0.3904, 0.172], ["Al", "2i", 0.0504, 0.5927, 0.965], ["Al", "2i", 0.0606, 0.1786, 0.9574], ["Al", "2i", 0.2824, 0.6418, 0.6267], ["Al", "2i", 0.2862, 0.1408, 0.6279], ["B", "2i", 0.0008, 0.6096, 0.7693], ["B", "2i", 0.009, 0.1146, 0.7731], ["B", "2i", 0.1579, 0.671, 0.4459], ["B", "2i", 0.1603, 0.1692, 0.4467], ["B", "2i", 0.2328, 0.3674, 0.932], ["B", "2i", 0.2532, 0.8631, 0.9257], ["B", "2i", 0.4165, 0.4451, 0.6478], ["B", "2i", 0.4184, 0.1189, 0.0344], ["B", "2i", 0.4239, 0.6253, 0.0346], ["B", "2i", 0.4251, 0.9444, 0.6487], ["B", "2i", 0.4297, 0.7249, 0.3384], ["B", "2i", 0.431, 0.2268, 0.3397], ["B", "2i", 0.4791, 0.3731, 0.8033], ["B", "2i", 0.4978, 0.1275, 0.1992], ["O", "2i", 0.0455, 0.3628, 0.1416], ["O", "2i", 0.0495, 0.8474, 0.1429], ["O", "2i", 0.0704, 0.8541, 0.9475], ["O", "2i", 0.0718, 0.5944, 0.4251], ["O", "2i", 0.0781, 0.0927, 0.4229], ["O", "2i", 0.0804, 0.3062, 0.963], ["O", "2i", 0.0959, 0.9496, 0.2626], ["O", "2i", 0.1057, 0.45, 0.2699], ["O", "2i", 0.1167, 0.4602, 0.9514], ["O", "2i", 0.1481, 0.6542, 0.7271], ["O", "2i", 0.1618, 0.1524, 0.731], ["O", "2i", 0.1637, 0.197, 0.5353], ["O", "2i", 0.1713, 0.7014, 0.5326], ["O", "2i", 0.2299, 0.7291, 0.3744], ["O", "2i", 0.2335, 0.2306, 0.3796], ["O", "2i", 0.2888, 0.6241, 0.9712], ["O", "2i", 0.2939, 0.117, 0.9666], ["O", "2i", 0.2939, 0.3541, 0.84], ["O", "2i", 0.3095, 0.8564, 0.8363], ["O", "2i", 0.3438, 0.5227, 0.5926], ["O", "2i", 0.3489, 0.0215, 0.5949], ["O", "2i", 0.373, 0.1035, 0.1245], ["O", "2i", 0.3898, 0.5997, 0.1251], ["O", "2i", 0.3916, 0.869, 0.9908], ["O", "2i", 0.3989, 0.3515, 0.9935], ["O", "2i", 0.407, 0.2103, 0.2415], ["O", "2i", 0.4196, 0.7079, 0.2417], ["O", "2i", 0.4431, 0.8547, 0.616], ["O", "2i", 0.448, 0.356, 0.6131], ["O", "2i", 0.4587, 0.4586, 0.7366], ["O", "2i", 0.4843, 0.9577, 0.7363], ["O", "2i", 0.4966, 0.8169, 0.3523], ["O", "2i", 0.4998, 0.6813, 0.6508]]}}, "values": {"volume_Å3_per_atom": 12.49, "density_g_per_cm3": 3.76, "formation_energy_eV_per_atom": -2.987, "band_gap_eV": 6.02, "least_direct_gap_eV": 6.02, "magnetic_order": "none"}, "measured": ["The calculation began from the structure of COD 1560698 (Chen et al., Journal of Solid State Chemistry, 2016, doi:10.1016/j.jssc.2016.10.014)."], "notes_on_the_results": {"notes": ["Relaxed Ba₆Al₄(B₆O₁₃)(B₆O₁₄)(BO₃)₂: space group P-1, 114 atoms in the primitive cell, 12.49 Å³ per atom, 3.76 g/cm³", "Neighbours: Ba1 and Ba2 have 9 O at 2.64 to 3.33 Å [1 more O at 3.46 to 3.51 Å]. Ba3 and Ba4 have 10 O at 2.67 to 3.41 Å [more O from 3.89 Å]. Ba5 has 9 O at 2.63 to 3.17 Å [1 more O at 3.66 Å]. Ba6 has 9 O (8 at 2.69 to 2.92 and 1 at 3.29 Å) [1 more O at 3.72 Å]. Al1 has 5 O at 1.77 to 1.96 Å. Al2, Al3 and Al4 have 4 O at 1.72 to 1.77 Å [AlO₄ tetrahedron, angles 103 to 116°]. B1, B2, B3, B4, B6, B7, B8, B9 and B10 have 3 O at 1.34 to 1.41 Å. B5, B11, B12, B13 and B14 have 4 O at 1.43 to 1.50 Å. O1, O20 and O21 have 1 B at 1.35 to 1.39 Å, 1 Al at 1.77 Å (B–O–Al 126 to 134°) and 2 Ba (1 at 2.86 to 2.96 and 1 at 3.33 to 3.41 Å). O2, O10, O11, O12 and O13 have 1 B at 1.38 to 1.41 Å, 1 Al at 1.72 to 1.75 Å (B–O–Al 130 to 137°) and 2 Ba at 2.84 to 3.29 Å. O3, O16 and O17 have 1 B at 1.34 to 1.35 Å, 1 Al at 1.74 to 1.78 Å (B–O–Al 128 to 139°) and 1 Ba at 2.83 to 2.93 Å. O4, O5, O7 and O8 have 1 B at 1.34 to 1.35 Å and 3 Ba at 2.64 to 2.97 Å. O6 has 1 B at 1.50 Å, 2 Al at 1.75 and 1.96 Å and 1 Ba at 3.22 Å. O9 has 1 B at 1.48 Å and 2 Al at 1.86 Å. O14, O15, O22, O23, O26 and O27 have 2 B at 1.36 to 1.50 Å (120 to 130° apart) and 2 Ba at 2.63 to 3.05 Å. O18, O19, O24, O25, O28, O29, O30 and O31 have 2 B at 1.36 to 1.48 Å (117 to 125° apart) and 1 Ba at 2.71 to 2.93 Å. O32 and O33 have 1 B at 1.43 to 1.44 Å, 1 Al at 1.73 Å (B–O–Al 137°) and 2 Ba at 2.70 to 2.77 Å. The shortest Al–Al distance is 2.86 Å, Ba–B 3.14 Å and Ba–Al 3.53 Å.", "Formation energy: −2.987 eV per atom, from bcc Ba (space group Im-3m), fcc Al (space group Fm-3m), α-rhombohedral B (space group R-3m) and O₂ molecules.", "Magnetism: no moments.", "r²SCAN had relaxed the crystal to 12.56 Å³ per atom.", "Band gap (r²SCANh): 6.02 eV, direct, at Γ. On this structure r²SCAN's gap is 5.16 eV, and direct."]}, "run_times": {"this_calculation": ["The learned potential PET-MAD, first guess at the structure, which DFT may not use (114 atoms): 1.8 min on 4 vCPUs (AMD EPYC).", "r²SCAN single point, 4 runs (114 atoms): from 10 s (3 k-points) to 92 s (32 k-points) on 16 vCPUs (AMD EPYC), summing to 3.5 min.", "r²SCAN relaxation (114 atoms, 8 k-points, 8 steps): 67 s on 16 vCPUs (AMD EPYC).", "r²SCANh relaxation (114 atoms, 3 k-points, 7 steps): 84 s on 32 vCPUs (AMD EPYC).", "r²SCAN single point with band energies, 2 runs (114 atoms, 8 k-points): 28 s (bands at 7 k-points) and 78 s (bands at 42 k-points) on 16 vCPUs (AMD EPYC).", "r²SCANh single point (114 atoms, 3 k-points): 27 s on 32 vCPUs (AMD EPYC).", "Together these used 2.8 vCPU-hours."]}}